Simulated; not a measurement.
{"formula": "Ag3AuZn6", "space_group": "P2_1/m", "property": "Mössbauer parameters", "of": {"nucleus": "197Au"}, "method": {"name": "r²SCAN", "program": "dft", "known_error": "Those of linear gold(I) were 11 to 38% too small, and those of square-planar gold(III) up to 1.9 mm/s off, most of all where the measured one is near zero."}, "notes": ["Spin–orbit coupling is left out, which can move the gradients at and beside Au. In our tests it moved some heavy elements' by next to nothing, and Bi's in Bi₂Se₃ by over half."], "structure": {"cell": {"a": 7.477, "b": 4.482, "c": 9.751, "beta": 110.31}, "sites": [["Ag", "2e", 0.0944, 0.25, 0.2268], ["Ag", "2e", 0.2988, 0.25, 0.0241], ["Ag", "2e", 0.6778, 0.25, 0.63], ["Au", "2e", 0.8847, 0.25, 0.4264], ["Zn", "2e", 0.0924, 0.25, 0.7283], ["Zn", "2e", 0.292, 0.25, 0.5305], ["Zn", "2e", 0.4993, 0.25, 0.3238], ["Zn", "2e", 0.4998, 0.25, 0.834], ["Zn", "2e", 0.6956, 0.25, 0.1348], ["Zn", "2e", 0.8964, 0.25, 0.9331]], "relaxed_in": "r²SCAN", "starting_structure": "a calculated one from the Alexandria database"}, "values": {"sites": {"Au": {"isomer_shift_mm_per_s": null, "quadrupole_splitting_mm_per_s": -0.18}}}, "ground_state": {"method": "r²SCAN", "program": "dft", "energy_above_hull_meV_per_atom": 34, "magnetic_order": "none"}, "notes_on_the_results": {"notes": ["The parameters are for atoms at rest. Velocities are for the γ ray of 77.3 keV. The splitting has the sign of eQVzz, for the ground level's tabulated quadrupole moment Q of +547 mb (Stone, IAEA, INDC(NDS)-0833, 2021).", "At Au the isomer shift comes out as +1.99 mm/s.", "At Au, a coarser mesh of k-points changes the quadrupole splitting by 0.08 mm/s.", "So its gradient, in 10²¹ V/m², isn't given as a value: Vzz = −1.60 along b and η = 0.71.", "By Löwdin's projections in the DFT code, Au's d orbitals hold 9.78 electrons, and dxy + dx²−y² − (dxz + dyz)/2 − dz² is +0.01, with z along the axis of Vzz. These counts move charge from anions to cations, so they compare only between sites with like neighbours, and to about 0.03 electron. A positive imbalance makes Vzz more positive, but uneven p orbitals, which aren't counted, often outweigh it.", "The isomer shift is against a source in Pt, from the density at the nucleus by a straight line that is fitted to the measured shifts of 12 sites. It misses those by nearly a fifth of their range, so the shift isn't given as a value."]}, "run_times": {"this_property": ["r²SCAN single point with electric field gradients (20 atoms, 630 k-points): 68 s on 16 vCPUs (Intel Xeon).", "r²SCAN single point with electric field gradients on a coarser k-mesh as a check (20 atoms, 280 k-points): 2.6 min on 4 vCPUs (Intel Xeon).", "r²SCAN single point (20 atoms, 280 k-points): 33 s on 16 vCPUs (AMD EPYC).", "Together these used 37 vCPU-minutes."]}}